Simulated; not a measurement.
{"fragment": "CH2C(C)C", "formula": "C4H2", "face": "Ru(0001)", "about": "Part of a network of reactions for the thermal atomic layer deposition of Ru on itself. The slab was cut from the crystal at rev-vdW-DF2's lattice (a = 2.711, c = 4.276 Å), and is 6.4 Å thick, with its lowest 50% of atoms held. In rev-vdW-DF2's tests of this slab with Cl, CO and an adatom, a finer k-mesh than the energies' moved an energy of adsorption by up to 0.01 eV (0.5%), a wider cell (where the site was the same) by 0.01 eV (0.6%), and more held layers by 0.07 eV (3.3%), where the percentages are of those energies' mean size.", "method": "Plane-wave PAW DFT. rev-vdW-DF2 made the structures and vibrations, from starts that learned potentials proposed, and r²SCAN+rVV10, optB88-vdW and RPBE are single points on those structures. optB88-vdW is close kin to rev-vdW-DF2, so their agreement shows little, and RPBE has no dispersion, so it binds large fragments too weakly. A star marks what is adsorbed. Each fragment is alone in its cell on a clean face, where a film that grows is crowded and rough. Energies are electronic, with no zero-point energy unless they say so. The slab is Ru64, with its lowest 32 atoms held, in a cell of 1.02 nm² by 22.5 Å, with a dipole correction. Its k-mesh is 2×2 shifted for structures and 3×3 shifted for energies, which are extrapolated from a Gaussian smearing of 0.2 eV. Each energy had a search for lower electronic states. rev-vdW-DF2's also tested for a magnet, and the other methods have spin only where it found one. Free molecules and solids were relaxed in rev-vdW-DF2 too, in cells and meshes of their own, and each method has one cutoff for them and the slab. Atoms count as bonded within 1.22 times the sum of their covalent radii plus 0.1 Å, and hollows of different stacking aren't told apart. Wavenumbers are with the slab held still, so by the reduced mass the stretch of a bond to one of its atoms is too low, by up to about half where that atom is much the lighter.", "search": "The learned potential PET-MAD relaxed 56 starts, which were made by docking it at random sites. It then tried 32 changes to the lowest. Another learned potential relaxed 96 more starts. DFT relaxed 4 of the proposed structures.", "known_errors": ["Against 9 binding energies of H, O and small molecules on Ru, Rh and Ir, derived from measurements, the mean absolute error was 0.33 eV (29% of the mean size) in rev-vdW-DF2, 0.49 (43%) in r²SCAN+rVV10, 0.33 (29%) in optB88-vdW and 0.29 (25%) in RPBE. In rev-vdW-DF2, all of them were too strong. RPBE's error is mostly that of NH₃ and two alkanes, which it binds too weakly or not at all. In rev-vdW-DF2, 7 differences between them of over 0.2 eV (0.61 on average) were 25% off, and 100% had the right sign. So rev-vdW-DF2 missed our pass mark (0.2 eV and 25%, with differences under 50% off and 85% right in sign). Trends between faces are barely tested. No measured case had a halogen, a precursor or a large ligand, or was on Mo or a compound.", "A random 75 early fragments were searched again, about three times as hard and from another seed. In rev-vdW-DF2 that found a state over 0.1 eV lower (3% of a mean formation energy) in 6 of them, by at most 0.8 eV. The larger ones among them had had about 50 to 65 starts on PET-MAD, where later ones have 112."], "first_starts_that_became_something_else_on_PET-MAD": {"CH2CCC*": 3, "CCH2CC*": 1, "cyclo[C(C)CCH2]*": 1}, "formation_energy_eV": {"reaction": "4 CH4(g) → CH2C(C)C* + 7 H2(g)", "rev-vdW-DF2": 4.73, "r²SCAN+rVV10": 5.17, "optB88-vdW": 4.93, "RPBE": 6.21, "range": "1.48 eV, 28% of their mean size (0.44 eV without RPBE)", "signs": "agree"}, "in_rev-vdW-DF2": {"bonded": "C to 3 Ru (×2); C to 1 Ru (×2)", "bonds_to_the_slab_Å": {"C1–Ru(s)": [1.99, 2.09, 2.1], "C2–Ru(s)": [2.04], "C3–Ru(s)": [1.99, 2.09, 2.1], "C4–Ru(s)": [2.42]}, "own_bonds_Å": {"C1–C2": 1.5, "C2–C3": 1.5, "C2–C4": 1.45, "C4–H5": 1.1, "C4–H6": 1.1}, "bader_charge_e": -1.06, "bader_charges_e": {"C1": -0.48, "C2": -0.06, "C3": -0.48, "C4": -0.17, "H5": 0.06, "H6": 0.06}, "work_function_eV": {"clean": 5.3, "with_it": 5.1}, "d_band_centre_of_the_bonded_atoms_when_clean_eV": -1.46, "largest_move_of_a_slab_atom_Å": 0.13, "wavenumbers_cm-1": "176 212 286 339 472 496 592 593 661 682 867 909 914 1097 1164 1353 2950 3035", "poses_and_their_eV_above_it_on_the_structures_mesh": [["C to 3 Ru (×2); C to 1 Ru (×2)", 0.0], ["C to 3 Ru (×2); C to 1 Ru (×2)", 0.02], ["C to 3 Ru (×2); C to 1 Ru (×2)", 0.2], ["C to 3 Ru (×2); C to 2 Ru; C to 1 Ru", 0.48]], "structure_Å": "C1 0.00 0.00 1.31; C2 0.12 1.37 1.90; C3 1.24 2.15 1.31; C4 -1.13 2.09 2.06; H5 -1.08 3.13 2.40; H6 -2.01 1.52 2.40; Ru(s) -1.50 -0.85 0.13; Ru(s) 1.30 -0.88 0.09; Ru(s) -0.19 1.55 -0.11; Ru(s) 2.65 1.47 0.09; Ru(s) 1.23 3.87 0.13"}, "run_times": ["a search for a fragment's poses with the learned potential PET-MAD (70 atoms): 135 s on 16 vCPUs (AMD EPYC).", "relaxations with a learned potential, and not DFT (70 atoms): 9 s on one shared H100.", "rev-vdW-DF2 relaxation of a slab, 5 runs (64 to 70 atoms): 29 to 125 s each on 16 vCPUs (AMD EPYC).", "rev-vdW-DF2 single point on a slab, with a search for lower electronic states, 3 runs (64 to 70 atoms): 16 to 310 s each on 16 vCPUs (AMD EPYC).", "r²SCAN+rVV10 single point on a slab, with a search for lower electronic states, 2 runs (64 to 70 atoms): 130 to 164 s each on 16 vCPUs (AMD EPYC).", "optB88-vdW single point on a slab, with a search for lower electronic states, 2 runs (64 to 70 atoms): 32 to 40 s each on 16 vCPUs (AMD EPYC).", "RPBE single point on a slab, with a search for lower electronic states, 2 runs (64 to 70 atoms): 24 to 31 s each on 16 vCPUs (AMD EPYC).", "rev-vdW-DF2 force constants of an adsorbate by finite differences in the DFT code (70 atoms): 376 s on 16 vCPUs (AMD EPYC)."]}